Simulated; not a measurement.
{"formula": "C36H20N10O10Pb2", "space_group": "P-1", "property": "relaxed structure and formation energy", "method": {"name": "r²SCAN+rVV10", "program": "dft", "known_error": "On molecular and organic crystals with hydrogen in our tests, none with a Hubbard U, it put 14 formation energies 0.1 eV per atom below their measured enthalpies, and made volumes 5% too small, on average. Its competing phases and elements may have used any of our builds. Put on one zero, their energies agreed within 0.13 meV per atom in nine of ten, but about one magnetic run in fifty ended in another state."}, "notes": ["The values with spin–orbit coupling rest on a further run, with no atom moved. All the others leave it out.", "The hull is built from a list of measured and predicted phases of these elements, in the same method. Most of those were relaxed by a learned potential and then loosely by DFT, which in a few left the potential's cell as it was.", "Without spin–orbit coupling, which lowers free atoms of Tl, Pb, Bi and Po, the cohesive energy is too high.", "The formation energy leaves out zero-point energy, which matters with so much hydrogen.", "An organic compound can lie far above the hull and still keep, since its bonds change only over high barriers.", "The groups are judged by their atoms' distances, and leave out bonds to metals.", "A label such as C1 counts that element's sites, in the structure's order.", "The formation energy is relative to fcc Pb, graphite, O₂ molecules, N₂ molecules and H₂ molecules.", "Our list of phases has no other structure of this formula, so none was compared.", "The gap in r²SCAN+rVV10 is typically 20 to 30% too narrow, by our tests."], "structure": {"cell": {"a": 8.071, "b": 9.256, "c": 10.881, "alpha": 98.04, "beta": 92.58, "gamma": 95.99}, "sites": [["Pb", "2i", 0.2262, 0.4214, 0.4277], ["C", "2i", 0.0095, 0.8418, 0.79], ["C", "2i", 0.0108, 0.1474, 0.8803], ["C", "2i", 0.0682, 0.8675, 0.4765], ["C", "2i", 0.0951, 0.1222, 0.5675], ["C", "2i", 0.1324, 0.6265, 0.7728], ["C", "2i", 0.1373, 0.9346, 0.1849], ["C", "2i", 0.1374, 0.0847, 0.231], ["C", "2i", 0.1399, 0.724, 0.4568], ["C", "2i", 0.144, 0.3605, 0.9848], ["C", "2i", 0.1502, 0.9199, 0.8597], ["C", "2i", 0.1522, 0.0753, 0.9031], ["C", "2i", 0.1626, -0.0097, 0.5433], ["C", "2i", 0.2719, 0.6942, 0.8472], ["C", "2i", 0.2844, 0.8699, 0.2016], ["C", "2i", 0.2837, 0.8425, 0.8885], ["C", "2i", 0.2847, 0.2884, 0.0066], ["C", "2i", 0.4106, 0.1019, 0.3077], ["C", "2i", 0.4221, 0.9545, 0.2628], ["O", "2i", 0.0367, 0.611, 0.416], ["O", "2i", 0.2906, 0.717, 0.4831], ["O", "2i", 0.3297, 0.5296, 0.2427], ["O", "2i", 0.4215, 0.3626, 0.7747], ["O", "2i", 0.4638, 0.5079, 0.6357], ["N", "2i", 0.0048, 0.6978, 0.7442], ["N", "2i", 0.0084, 0.2912, 0.9218], ["N", "2i", 0.2727, 0.1653, 0.2915], ["N", "2i", 0.29, 0.1479, 0.9668], ["N", "2i", 0.4838, 0.5553, 0.277], ["H", "2i", 0.1227, 0.5109, 0.7356], ["H", "2i", 0.1435, 0.476, 0.0212], ["H", "2i", 0.1668, 0.217, 0.6225], ["H", "2i", 0.289, 0.9796, 0.5755], ["H", "2i", 0.2876, 0.7546, 0.1676], ["H", "2i", 0.3684, 0.6282, 0.8703], ["H", "2i", 0.3921, 0.8996, 0.9438], ["H", "2i", 0.3938, 0.3491, 0.0582], ["H", "2i", 0.4629, 0.0937, 0.7246], ["H", "2i", 0.5154, 0.1714, 0.359]], "relaxed_in": "r²SCAN+rVV10", "before_relaxation": {"source": "a measured one from the Crystallography Open Database", "space_group": "P-1", "cell": {"a": 8.262, "b": 9.316, "c": 10.966, "alpha": 99.27, "beta": 93.18, "gamma": 96.72}, "sites": [["Pb", "2i", 0.224, 0.4265, 0.4316], ["C", "2i", 0.0105, 0.8402, 0.7883], ["C", "2i", 0.0157, 0.1455, 0.8805], ["C", "2i", 0.066, 0.8721, 0.4817], ["C", "2i", 0.0917, 0.1282, 0.5558], ["C", "2i", 0.1289, 0.6268, 0.7668], ["C", "2i", 0.1322, 0.9376, 0.1856], ["C", "2i", 0.1335, 0.0866, 0.2333], ["C", "2i", 0.141, 0.7308, 0.4662], ["C", "2i", 0.1491, 0.3608, 0.9866], ["C", "2i", 0.1487, 0.9192, 0.8579], ["C", "2i", 0.152, 0.0752, 0.9027], ["C", "2i", 0.1603, 0, 0.5391], ["C", "2i", 0.2672, 0.6963, 0.8414], ["C", "2i", 0.2755, 0.8744, 0.2036], ["C", "2i", 0.2794, 0.8432, 0.8842], ["C", "2i", 0.2857, 0.29, 0.0067], ["C", "2i", 0.4021, 0.1076, 0.3113], ["C", "2i", 0.4113, 0.96, 0.2652], ["O", "2i", 0.0413, 0.615, 0.4277], ["O", "2i", 0.2888, 0.7307, 0.4924], ["O", "2i", 0.3146, 0.5305, 0.2488], ["O", "2i", 0.4429, 0.3711, 0.7847], ["O", "2i", 0.4727, 0.4987, 0.6376], ["N", "2i", 0.0028, 0.695, 0.7388], ["N", "2i", 0.0131, 0.2903, 0.9237], ["N", "2i", 0.268, 0.1705, 0.2957], ["N", "2i", 0.2903, 0.1495, 0.9669], ["N", "2i", 0.4692, 0.5569, 0.275], ["H", "2i", 0.1246, 0.5254, 0.7343], ["H", "2i", 0.1535, 0.4623, 0.0188], ["H", "2i", 0.1557, 0.2172, 0.594], ["H", "2i", 0.2713, 0.9992, 0.5665], ["H", "2i", 0.2786, 0.7733, 0.1736], ["H", "2i", 0.352, 0.6418, 0.8621], ["H", "2i", 0.3753, 0.8933, 0.9313], ["H", "2i", 0.3802, 0.3461, 0.0514], ["H", "2i", 0.4897, 0.0805, 0.7236], ["H", "2i", 0.4959, 0.1653, 0.3556]]}}, "values": {"formation_energy_eV_per_atom": -0.155, "energy_above_hull_meV_per_atom": 303, "cohesive_energy_eV_per_atom": 5.37, "band_gap_eV": 2.7, "gap_is_direct": true, "least_direct_gap_eV": 2.7, "density_g_per_cm3": 2.43, "volume_Å3_per_atom": 10.24, "magnetic_order": "none", "formation_energy_with_spin_orbit_eV_per_atom": -0.147, "band_gap_with_spin_orbit_eV": 2.67, "least_direct_gap_with_spin_orbit_eV": 2.67, "covalent_groups_of_non_metals_per_formula_unit": {"C14H8N4": 2, "C8H4O4": 1, "NO3": 2}, "dimensions_of_bonding": 1, "is_polar": false, "nearest_neighbours_Å": {"C–H": 1.08, "O–N": 1.23, "C–O": 1.25, "C–N": 1.32, "C–C": 1.37, "Pb–O": 2.46}, "neighbours": {"Pb": "6 O at 2.46 to 2.87 Å and 2 N at 2.62 and 2.68 Å [1 more N at 2.98 Å]", "C1, C2, C7 and C11": "1 N at 1.35 Å and 2 C at 1.41 to 1.45 Å", "C3, C6 and C10": "3 C at 1.39 to 1.50 Å", "C4, C12, C13, C14, C15 and C18": "1 H at 1.08 to 1.09 Å and 2 C at 1.37 to 1.40 Å (C–C–C 119 to 120°)", "C5, C9, C16 and C17": "1 H at 1.08 to 1.09 Å, 1 N at 1.32 to 1.33 Å and 1 C at 1.39 to 1.40 Å (N–C–C 122 to 123°)", "C8": "2 O at 1.25 and 1.28 Å (123° apart) and 1 C at 1.50 Å", "O1": "1 C at 1.28 Å and 2 Pb at 2.46 and 2.80 Å", "O2": "1 C at 1.25 Å and 1 Pb at 2.71 Å (C–O–Pb 88°)", "O3": "1 N at 1.27 Å and 1 Pb at 2.51 Å (N–O–Pb 99°)", "O4": "1 N at 1.23 Å", "O5": "1 N at 1.26 Å and 2 Pb at 2.67 and 2.87 Å", "N1 and N3": "2 C at 1.33 to 1.35 Å (119° apart) and 1 Pb at 2.62 to 2.68 Å", "N2 and N4": "2 C at 1.32 to 1.35 Å (116 to 117° apart)", "N5": "3 O (1 at 1.23, 1 at 1.26 and 1 at 1.27 Å)", "H1, H2, H3, H4, H5, H6, H7, H8, H9 and H10": "1 C at 1.08 to 1.09 Å"}, "shortest_distances_of_other_pairs_Å": {"Pb–C": 2.93}, "lowest_mixture_of_other_formulas": [{"formula": "C", "share_of_atoms": 0.378}, {"formula": "NH4CH2O2N", "space_group": "Ibam", "share_of_atoms": 0.353, "formation_energy_eV_per_atom": -0.731, "structure_is_from": "the Materials Project"}, {"formula": "C3H6N6", "space_group": "P2_1/c", "share_of_atoms": 0.16, "formation_energy_eV_per_atom": -0.23}, {"formula": "PbCO3", "space_group": "Pnma", "share_of_atoms": 0.064, "formation_energy_eV_per_atom": -1.531, "structure_is_from": "the Materials Project"}, {"formula": "Pb2O(CO3)", "space_group": "P2_12_12_1", "share_of_atoms": 0.045, "formation_energy_eV_per_atom": -1.475, "structure_is_from": "the Materials Project"}], "energy_above_that_mixture_meV_per_atom": 303}, "measured": ["Measured at 100 K: a = 8.262 Å, b = 9.316 Å, c = 10.966 Å, α = 99.27°, β = 93.18° and γ = 96.72° (Kamal et al., Dalton Transactions, 2023; COD 1568536). The relaxed volume is 3.1% smaller. In the measured cell, the relaxed fractional coordinates put every atom but H within 0.21 Å of its measured place, and every H within 0.33 Å. A measured place of H is often rough, above all where it was found with X-rays, which hardly see H and put it too near the atom that it is bonded to."], "notes_on_the_results": {"notes": ["DFT reaches this structure both by itself and after a learned potential has taken the relaxation's first steps. No distortion of lower symmetry was looked for, except any that an order of spins or orbitals brings, so the crystal may be unstable against one.", "Through its 6 O, Pb shares edges with 2 Pb and 1 N, and a corner with 1 N. Through its 3 O, N5 shares an edge with 1 Pb, and a corner with 1 Pb. That count leaves out C.", "The strongest bonds, judged by their lengths, form chains, and the shortest contact between those is H–H at 2.02 Å. Between atoms other than H it is Pb–O at 2.87 Å.", "No moments survive from a start with parallel spins.", "The band gap is direct, at the zone-boundary point k = (0, 0.5, −0.5). Here k is in the reciprocal axes of the conventional cell."]}, "run_times": {"relaxation_and_ground_state": ["The learned potential PET-MAD, first guess at the structure, which DFT may not use (78 atoms): 86 s on 4 vCPUs (AMD EPYC).", "r²SCAN+rVV10 single point, 3 runs (78 atoms): from 9 s (8 k-points) to 21 s (12 k-points, spin-polarised) on 16 vCPUs (AMD EPYC), summing to 48 s.", "r²SCAN+rVV10 relaxation, 4 runs (78 atoms): from 13 s (12 k-points, 2 steps) to 42 s (12 k-points, 15 steps) on 16 vCPUs (AMD EPYC), summing to 1.8 min.", "r²SCAN+rVV10 single point with band energies, 3 runs (78 atoms, 12 k-points): from 24 s (bands at 15 k-points) to 58 s (bands at 95 k-points) on 16 vCPUs (AMD EPYC), summing to 1.9 min.", "r²SCAN+rVV10+SOC single point with band energies (78 atoms, 8 k-points, bands at 11 k-points): 47 s on 16 vCPUs (AMD EPYC).", "Together these used 91 vCPU-minutes."]}}